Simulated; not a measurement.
{"material": "amorphous Ba₀.₆In₀.₄O₁.₂ on 4H-SiC", "family": "amorphous insulators on GaN and silicon carbide", "design": {"channel": "4H-SiC", "host": "Ba", "guest": "In", "share": 0.4, "nitrogen": 0}, "what": "one cell of amorphous Ba₀.₆In₀.₄O₁.₂", "formula": "Ba27In18O54", "method": "Quenched from the melt with the learned potential PET-MAD, which also gave the vibrations, and relaxed with its cell in r²SCAN (our DFT code). The gap with vibrations is from one snapshot, so its difference from the gap at rest is noisy. A gap is at Γ. It passes over one filled level for every 20 anions, and up to as many empty ones that are spread over fewer than ten atoms. The optical permittivity is from r²SCAN in VASP.", "check_against_measurements": {"summary": "Barriers for holes were compared with 18 photoemission values from three groups, mostly of simple oxides on GaN. A change of insulator within one group's values was 0.63 eV off, against 1.03 eV for predicting no change, but among the metal oxides alone it was hardly better than predicting no change. Barriers for electrons failed the same check (1.6 eV off, no better than no change), and oxynitrides, the interface's own dipole and the other properties are unchecked.", "properties": {"barrier for holes": {"bar": "missed, with an error in a change of 0.63 eV, where 0.5 was allowed and predicting no change gives 1.03", "least_change_taken_as_resolved": "0.65 eV"}}, "failed": {"barrier for electrons": "an error in a change of 1.63 eV, against a bar of 0.50 and 1.60 for predicting no change"}}, "known_limit": "Against 12 measured cases on GaN and SiC, ten of this method's conduction edges were within about 0.8 eV, as often high as low. MgO's was about 3 eV too low, and that of an oxide of Al and Ti 1.5 eV too high. So a change in the barrier for electrons between insulators was no better than predicting none.", "caveats": ["By our own rule, a cell is partly crystallised if its cations' strongest Bragg peak is over half a perfect crystal's. Glassy ones have 0.15 to 0.4 of it, and some lie between.", "The hybrid's gaps of these glasses can miss those of real films by about 2 eV either way. Silica's is 9.9 eV against a measured 8.9 (Afanas'ev and Stesmans, 2000), and MgO's barriers on GaN are 2.3 eV for holes and 0.1 for electrons, against a measured 1.2 and 2.8 (Supardan and colleagues, 2019)."], "quench_ps": 13.8, "partly_crystallised": false, "density_g_cm3": 5.551, "optical_permittivity_zz": 3.662, "gap_ev": {"r2scan": 2.288, "hse06": 3.208, "dielectric_dependent_pbe0": 4.124, "dielectric_dependent_pbe0_with_vibrations": 4.04}, "cations": {"Ba": {"anions_around": 5.593, "median_bond_angstrom": 2.689}, "In": {"anions_around": 4.556, "median_bond_angstrom": 2.111}}, "largest_force_left_ev_angstrom": 0.019, "structure_from_learned_potential": {"lattice_angstrom": [[12.578, 0.0, 0.0], [0.0, 12.578, 0.0], [0.0, 0.0, 12.578]], "sites_fractional": [["Ba", 0.287, 0.9043, 0.5312], ["O", 0.0762, 0.799, 0.1032], ["O", 0.59, 0.4737, 0.925], ["In", 0.4691, 0.5305, 0.8238], ["Ba", 0.1452, 0.7007, 0.2883], ["Ba", 0.645, 0.0607, 0.0333], ["In", 0.4553, 0.8302, 0.8275], ["Ba", 0.5247, 0.6928, 0.5074], ["O", 0.3323, 0.4971, 0.9437], ["O", 0.902, 0.5538, 0.5012], ["O", 0.8677, 0.2637, 0.9005], ["Ba", 0.2698, 0.5278, 0.5145], ["O", 0.3983, 0.7968, 0.6773], ["In", 0.3822, 0.5874, 0.2703], ["O", 0.8334, 0.0323, 0.0643], ["In", 0.5615, 0.1583, 0.2527], ["Ba", 0.0337, 0.3776, 0.3262], ["O", 0.6275, 0.8011, 0.8534], ["Ba", 0.4639, 0.8615, 0.2643], ["In", 0.8959, 0.6048, 0.1182], ["O", 0.5698, 0.1393, 0.6399], ["O", 0.593, 0.2094, 0.4116], ["In", 0.1206, 0.9382, 0.1759], ["O", 0.112, 0.3927, 0.5181], ["In", 0.8477, 0.0925, 0.2346], ["Ba", 0.14, 0.481, 0.06], ["In", 0.3205, 0.6646, 0.0017], ["O", 0.6213, 0.78, 0.3464], ["Ba", 0.296, 0.1037, 0.2776], ["Ba", 0.9509, 0.7676, 0.6015], ["Ba", 0.7554, 0.4175, 0.818], ["O", 0.0256, 0.9556, 0.9569], ["In", 0.0196, 0.4953, 0.6003], ["O", 0.7366, 0.368, 0.6284], ["Ba", 0.8043, 0.348, 0.0824], ["Ba", 0.4627, 0.357, 0.0455], ["O", 0.9185, 0.2381, 0.1984], ["Ba", 0.7755, 0.1874, 0.5432], ["O", 0.5866, 0.5646, 0.6966], ["O", 0.0913, 0.2137, 0.7319], ["Ba", 0.7228, 0.9299, 0.4294], ["O", 0.8121, 0.6159, 0.7169], ["O", 0.367, 0.489, 0.6978], ["O", 0.4038, 0.2157, 0.8714], ["O", 0.437, 0.4762, 0.3973], ["In", 0.465, 0.1375, 0.5034], ["Ba", 0.677, 0.9667, 0.7275], ["In", 0.9151, 0.8884, 0.0688], ["O", 0.1606, 0.6559, 0.9438], ["O", 0.9798, 0.4583, 0.7543], ["In", 0.0045, 0.3133, 0.8282], ["In", 0.4453, 0.1162, 0.7488], ["Ba", 0.7947, 0.6611, 0.3498], ["O", 0.0045, 0.5673, 0.2312], ["O", 0.9333, 0.5014, 0.9974], ["Ba", 0.1713, 0.195, 0.5435], ["Ba", 0.2617, 0.3375, 0.8028], ["O", 0.2415, 0.4895, 0.2819], ["O", 0.4316, 0.0041, 0.4112], ["O", 0.9115, 0.8245, 0.4177], ["O", 0.3455, 0.7031, 0.3922], ["O", 0.1644, 0.9203, 0.3329], ["O", 0.6876, 0.8019, 0.6031], ["O", 0.3421, 0.0854, 0.6261], ["O", 0.633, 0.2491, 0.1273], ["O", 0.4517, 0.6792, 0.9015], ["Ba", 0.3462, 0.0438, 0.9888], ["O", 0.9629, 0.9636, 0.2217], ["Ba", 0.6217, 0.6434, 0.0432], ["Ba", 0.6094, 0.4244, 0.293], ["O", 0.1923, 0.0634, 0.11], ["Ba", 0.0122, 0.0192, 0.7373], ["O", 0.4707, 0.0472, 0.1511], ["Ba", 0.5273, 0.3911, 0.5741], ["O", 0.0903, 0.9799, 0.5472], ["O", 0.1124, 0.6331, 0.6013], ["O", 0.753, 0.5418, 0.1763], ["Ba", 0.0181, 0.1521, 0.0329], ["O", 0.0745, 0.8065, 0.78], ["O", 0.8423, 0.7432, 0.0433], ["In", 0.0056, 0.9613, 0.4049], ["O", 0.6594, 0.5402, 0.458], ["O", 0.4966, 0.5346, 0.1644], ["O", 0.3019, 0.8399, 0.929], ["O", 0.6881, 0.0438, 0.2489], ["In", 0.6708, 0.7016, 0.7331], ["O", 0.1902, 0.2583, 0.3347], ["O", 0.889, 0.0824, 0.3985], ["Ba", 0.9595, 0.6401, 0.8583], ["O", 0.4274, 0.2701, 0.2378], ["O", 0.322, 0.7057, 0.159], ["Ba", 0.2412, 0.6812, 0.7481], ["O", 0.8368, 0.0279, 0.6484], ["O", 0.1189, 0.3197, 0.9494], ["In", 0.1315, 0.8278, 0.9372], ["O", 0.3656, 0.2755, 0.4962], ["In", 0.7617, 0.522, 0.5822], ["In", 0.3295, 0.35, 0.3435], ["O", 0.4954, 0.9921, 0.8496]]}, "structure_after_r2scan": {"lattice_angstrom": [[12.742, -0.132, -0.442], [-0.132, 12.313, 0.077], [-0.442, 0.077, 12.674]], "sites_fractional": [["Ba", 0.2851, 0.8923, 0.5271], ["O", 0.0618, 0.7957, 0.1081], ["O", 0.5783, 0.4567, 0.9291], ["In", 0.4655, 0.537, 0.8301], ["Ba", 0.1537, 0.6853, 0.2738], ["Ba", 0.63, 0.049, 0.0449], ["In", 0.4843, 0.8248, 0.8127], ["Ba", 0.5303, 0.6991, 0.5154], ["O", 0.332, 0.5054, 0.9393], ["O", 0.916, 0.5582, 0.488], ["O", 0.8642, 0.2732, 0.883], ["Ba", 0.2874, 0.5335, 0.515], ["O", 0.3932, 0.7852, 0.6798], ["In", 0.3941, 0.5841, 0.2717], ["O", 0.8204, 0.0346, 0.0639], ["In", 0.5641, 0.1544, 0.2611], ["Ba", 0.0383, 0.3609, 0.3132], ["O", 0.6475, 0.803, 0.8601], ["Ba", 0.456, 0.8572, 0.2692], ["In", 0.8869, 0.5955, 0.1186], ["O", 0.5627, 0.1546, 0.6609], ["O", 0.6012, 0.1924, 0.4244], ["In", 0.1145, 0.9376, 0.1796], ["O", 0.1281, 0.3921, 0.5068], ["In", 0.85, 0.0982, 0.2327], ["Ba", 0.1681, 0.4659, 0.0671], ["In", 0.3186, 0.675, 0.0003], ["O", 0.6157, 0.7913, 0.3605], ["Ba", 0.3005, 0.0977, 0.2732], ["Ba", 0.9687, 0.7645, 0.5901], ["Ba", 0.7337, 0.4264, 0.8159], ["O", 0.9931, 0.9403, 0.9502], ["In", 0.0426, 0.4995, 0.5802], ["O", 0.747, 0.3755, 0.622], ["Ba", 0.7865, 0.3446, 0.0722], ["Ba", 0.4588, 0.3514, 0.0513], ["O", 0.9204, 0.2408, 0.1794], ["Ba", 0.8005, 0.2049, 0.5301], ["O", 0.5879, 0.5762, 0.7185], ["O", 0.0817, 0.2085, 0.7176], ["Ba", 0.7172, 0.9485, 0.449], ["O", 0.8227, 0.6306, 0.6994], ["O", 0.3688, 0.4856, 0.7008], ["O", 0.3875, 0.2074, 0.875], ["O", 0.4467, 0.4752, 0.4042], ["In", 0.4699, 0.1308, 0.5132], ["Ba", 0.6951, 0.9979, 0.7517], ["In", 0.9001, 0.8871, 0.0759], ["O", 0.1521, 0.6459, 0.9555], ["O", 0.0201, 0.46, 0.7353], ["In", 0.9964, 0.308, 0.8068], ["In", 0.4389, 0.1157, 0.7557], ["Ba", 0.7783, 0.688, 0.3325], ["O", 0.0238, 0.5374, 0.1838], ["O", 0.8286, 0.5429, 0.9703], ["Ba", 0.1787, 0.1882, 0.5381], ["Ba", 0.2511, 0.3432, 0.8003], ["O", 0.2545, 0.4827, 0.274], ["O", 0.4284, 0.9992, 0.4172], ["O", 0.8914, 0.8442, 0.4199], ["O", 0.3528, 0.7014, 0.3877], ["O", 0.1611, 0.9148, 0.336], ["O", 0.6639, 0.8331, 0.6235], ["O", 0.3434, 0.0744, 0.6253], ["O", 0.6262, 0.2477, 0.1344], ["O", 0.4531, 0.6909, 0.9103], ["Ba", 0.3369, 0.0293, 0.9864], ["O", 0.964, 0.9719, 0.2216], ["Ba", 0.6346, 0.6333, 0.0387], ["Ba", 0.6179, 0.424, 0.3044], ["O", 0.1852, 0.057, 0.1002], ["Ba", 0.012, 0.0116, 0.7279], ["O", 0.4679, 0.0424, 0.1588], ["Ba", 0.5348, 0.391, 0.5849], ["O", 0.0892, 0.9667, 0.5488], ["O", 0.1332, 0.6443, 0.5805], ["O", 0.7645, 0.5185, 0.1952], ["Ba", 0.0045, 0.1492, 0.0215], ["O", 0.0606, 0.7926, 0.7824], ["O", 0.8188, 0.7492, 0.1181], ["In", 0.005, 0.9656, 0.4005], ["O", 0.6647, 0.5571, 0.4611], ["O", 0.5065, 0.5368, 0.1721], ["O", 0.2743, 0.8369, 0.9369], ["O", 0.6959, 0.0488, 0.2574], ["In", 0.6885, 0.7116, 0.7348], ["O", 0.1985, 0.2491, 0.3318], ["O", 0.917, 0.1108, 0.3929], ["Ba", 0.9691, 0.6102, 0.8529], ["O", 0.4326, 0.2672, 0.2469], ["O", 0.3226, 0.7002, 0.1596], ["Ba", 0.2352, 0.6847, 0.7572], ["O", 0.8328, 0.0416, 0.638], ["O", 0.1058, 0.323, 0.9387], ["In", 0.11, 0.8187, 0.9454], ["O", 0.3758, 0.2711, 0.5002], ["In", 0.784, 0.5269, 0.5694], ["In", 0.3378, 0.3455, 0.3486], ["O", 0.4966, 0.9877, 0.8559]]}, "run_times": ["r²SCAN and HSE06 on the channel's crystal in our DFT code (8 atoms): 8 s on 16 vCPUs (Intel Xeon).", "melt, quench and vibrations of the glass with PET-MAD, 6 runs (99 atoms): 694 to 1,998 s each on 4 vCPUs (AMD EPYC, Intel Xeon).", "r²SCAN relaxation of the glass in our DFT code, 6 runs (99 atoms): 405 to 1,136 s each on 16 vCPUs (Intel Xeon).", "levels of the glass in our DFT code, once with HSE06 and twice with dielectric-dependent PBE0, 6 runs (99 atoms): 442 to 890 s each on 16 vCPUs (Intel Xeon).", "melt and quench of the insulator on the channel with PET-MAD, 10 runs (268 atoms): 1,232 to 2,537 s each on 16 vCPUs (AMD EPYC).", "r²SCAN relaxation of the stack in our DFT code, 10 runs (364 atoms): 293 to 583 s each on 16 vCPUs (Intel Xeon)."]}